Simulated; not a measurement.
{"formula": "K3NaIn2Br6", "space_group": "C2/m", "property": "spin–orbit splittings at the band edges", "method": {"name": "r²SCAN with spin–orbit coupling", "program": "dft", "known_error": "In our tests on 11 semiconductors with no atom heavier than tellurium, r²SCAN's split-off energies were typically 5% under the measured ones (in Carrier and Wei, arXiv:cond-mat/0403409), while its gaps are usually too narrow, and its spin splittings have had only one test against measurement (Sakano et al., arXiv:1205.3005)."}, "notes": ["The bands, and so the gap, were made self-consistent with spin–orbit coupling, with no atom moved.", "The crystal has an inversion, which with time reversal keeps every level twofold, so no band's spins are split.", "Coordinates of k are in the reciprocal axes of the conventional cell.", "The remaining notes are on the crystal's structure and ground state.", "The gap of a halide in r²SCAN+rVV10 is typically 25 to 35% too narrow, by our tests."], "structure": {"cell": {"a": 7.979, "b": 13.795, "c": 7.819, "beta": 109.95}, "sites": [["K", "2a", 0, 0, 0], ["K", "4g", 0, 0.3266, 0], ["Na", "2d", 0, 0.5, 0.5], ["In", "4h", 0, 0.1641, 0.5], ["Br", "4i", 0.2691, 0, 0.7452], ["Br", "8j", 0.2373, 0.3431, 0.7422]], "relaxed_in": "r²SCAN+rVV10", "starting_structure": "a calculated one from the Alexandria database"}, "values": {"r²SCAN_gap_without_the_coupling_eV": 3.13, "r²SCAN_gap_with_the_coupling_eV": 3.11, "valence_top_at": "Γ", "conduction_bottom_at": "zone-boundary point k = (0, 0, 0.5)", "valence_spin_splitting_meV": 0, "valence_spin_splitting_coefficient_α_eV_Å": 0, "conduction_spin_splitting_meV": 0, "conduction_spin_splitting_coefficient_α_eV_Å": 0}, "ground_state": {"method": "r²SCAN+rVV10", "program": "dft", "energy_above_hull_meV_per_atom": 42, "magnetic_order": "none"}, "notes_on_the_results": {"notes": ["Without the coupling, neither edge is a threefold level that lies clear of the other bands, so no split-off energy is given."]}, "run_times": {"this_property": ["r²SCAN single point, 2 runs (12 atoms): 10 s (3×3×3 k-mesh) and 15 s (96 k-points) on 4 vCPUs (Intel Xeon).", "r²SCAN single point with band energies (12 atoms, 3×3×3 k-mesh, bands at 81 k-points): 12 s on 16 vCPUs (Intel Xeon).", "r²SCAN single point with band energies, 2 runs (12 atoms, 3×3×3 k-mesh): 11 s (bands at 11 k-points) and 20 s (bands at 34 k-points) on 4 vCPUs (Intel Xeon).", "r²SCAN+SOC single point with band energies (12 atoms, 3×3×3 k-mesh, with a search for the band edges over many further k-points): 12 s on 16 vCPUs (Intel Xeon).", "Together these used 10 vCPU-minutes."]}}